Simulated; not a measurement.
{"step": "cyclo[C(CH2CH3)(O)CHCHCHCH]* → cyclo[C(CH2CH3)(O)CCHCHCH]* + H*", "face": "Ru(10-15)", "about": "Part of a network of reactions for the thermal atomic layer deposition of Ru on itself. The slab was cut from the crystal at rev-vdW-DF2's lattice (a = 2.711, c = 4.276 Å), and is 7.2 Å thick, with its lowest 50% of atoms held. It has narrow (0001) terraces, between steps of both close-packed sorts. In rev-vdW-DF2's tests of this slab with Cl, CO and an adatom, a finer k-mesh than the energies' moved an energy of adsorption by up to 0.01 eV (0.6%), a wider cell (where the site was the same) by 0.01 eV (0.6%), and more held layers by 0.13 eV (7.0%), where the percentages are of those energies' mean size.", "method": "Plane-wave PAW DFT in our DFT code. rev-vdW-DF2 made the structures and vibrations, from starts that learned potentials proposed, and r²SCAN+rVV10, optB88-vdW and RPBE are single points on those structures. optB88-vdW is close kin to rev-vdW-DF2, so their agreement shows little, and RPBE has no dispersion, so it binds large fragments too weakly. A star marks what is adsorbed. Each fragment is alone in its cell on a clean face, where a film that grows is crowded and rough. Energies are electronic, with no zero-point energy unless they say so. The slab is Ru80, with its lowest 40 atoms held, in a cell of 1.35 nm² by 25 Å, with a dipole correction. Its k-mesh is 2×2 shifted for structures and 3×3 for energies, which are extrapolated from a Gaussian smearing of 0.2 eV. Each energy had a search for lower electronic states. rev-vdW-DF2's also tested for a magnet, and the other methods have spin only where it found one. Wavenumbers are with the slab held still, so by the reduced mass the stretch of a bond to one of its atoms is too low, by up to about half where that atom is much the lighter. Reactants and products are each at their lowest found, and apart, from runs that aren't among those timed here. Atoms count as bonded within 1.22 times the sum of their covalent radii plus 0.1 Å, and hollows of different stacking aren't told apart.", "search": "The learned potential PET-MAD began 18 scans and 40 guesses with the bonds half made, and refined the lowest, which it also tried at 24 other places. Another learned potential climbed from 32 copies of the lowest tops. DFT tried 3 of the lowest paths, and a lower one may exist. Moves between sites and conformers are taken to be faster than the step. One calculator jumped between all these structures, which is the likely cause of any warning on its trajectory's energy.", "known_errors": ["Against 15 barriers of small molecules on Ru, Rh, Ir and NiAl, derived from measurements (three are those of functionals that match molecular beams, one of them RPBE), the mean absolute error was 0.41 eV (46% of the mean size) in rev-vdW-DF2, 0.50 (55%) in r²SCAN+rVV10, 0.35 (39%) in optB88-vdW and 0.16 (18%) in RPBE. On average rev-vdW-DF2 put the 7 from the gas 0.56 eV (77%) too low, the 5 splittings on the surface 0.29 eV (31%) too low and the 3 recombinations 0.28 eV (22%) too high. In rev-vdW-DF2, 29 differences between them of over 0.2 eV (0.87 on average) were 58% off, and 86% had the right sign. So rev-vdW-DF2 missed our pass mark (0.2 eV and 25%, with differences under 50% off and 85% right in sign). RPBE met it. Trends between faces are barely tested. No measured case had a halogen, a precursor or a large ligand, or was on Mo or a silicide.", "A random 162 steps were searched again on PET-MAD alone, about three times as hard and from another seed. In rev-vdW-DF2 its top was over 0.1 eV lower (about 14% of a typical barrier) in 24, and that much higher in 11. Only 10 of the lower ones were converged saddles that lead to the products, and those were at most 0.5 eV lower.", "As a test of the program alone, VASP made r²SCAN+rVV10 single points on the same structures for 1099 steps of smaller fragments without spin. Its barriers differed from our DFT code's by a mean 0.004 eV (0.6% of their mean size), and by at most 0.03."], "outcome": "The top is a saddle that was converged on DFT's forces, with a negative curvature along its mode. DFT relaxations from its two sides gave the structures before and after it. Those could stop at 0.05 eV/Å, so either may be a shelf and no true minimum.", "top_above_the_reactants_eV": {"rev-vdW-DF2": 0.51, "r²SCAN+rVV10": 0.5, "optB88-vdW": 0.65, "RPBE": 0.9, "range": "0.40 eV, 62% of their mean size (0.15 eV without RPBE)"}, "reaction_energy_eV": {"rev-vdW-DF2": -0.14, "r²SCAN+rVV10": -0.19, "optB88-vdW": -0.04, "RPBE": 0.13, "range": "0.32 eV, 256% of their mean size (0.15 eV without RPBE)", "signs": "differ, but only by RPBE's"}, "rates": {"about": "By transition-state theory, at kT/h over the highest in free energy of the top and the two sides, with no tunnelling, diffusion or count of equivalent paths. Where two fragments meet, a constant is per site, and is to be multiplied by both coverages. The adsorbate's atoms vibrate harmonically on a rigid slab, with imaginary modes and those under 50 cm⁻¹ raised to that, which understates the entropy of what is loosely bound.", "°C": [200, 300, 400], "forward": {"rev-vdW-DF2_zero_point_change_to_the_top_eV": -0.19, "rev-vdW-DF2_prefactor_over_the_top_at_300_°C_per_s": "4.4e+12", "log10_rate_constant_per_s": {"rev-vdW-DF2": [9.2, 9.8, 10.3], "r²SCAN+rVV10": [9.3, 9.9, 10.4], "optB88-vdW": [7.7, 8.6, 9.3], "RPBE": [5.1, 6.5, 7.4], "range": [4.2, 3.4, 3.0], "range_without_RPBE": [1.6, 1.3, 1.1]}}, "backward": {"rev-vdW-DF2_zero_point_change_to_the_top_eV": -0.03, "rev-vdW-DF2_prefactor_over_the_top_at_300_°C_per_s": "5.9e+12", "log10_rate_constant_per_s": {"rev-vdW-DF2": [6.1, 7.3, 8.1], "r²SCAN+rVV10": [5.8, 7.0, 7.9], "optB88-vdW": [5.7, 7.0, 7.9], "RPBE": [4.9, 6.3, 7.3], "range": [1.2, 1.0, 0.8], "range_without_RPBE": [0.4, 0.3, 0.2]}}}, "in_rev-vdW-DF2": {"apart": {"cyclo[C(CH2CH3)(O)CHCHCHCH]*": "O to 3 Ru; C to 1 Ru (×4)", "cyclo[C(CH2CH3)(O)CCHCHCH]*": "O to 2 Ru; C to 2 Ru; C to 1 Ru (×3)", "H*": "H to 2 Ru"}, "along_the_path": {"before": {"eV_against_the_top_on_the_structures_mesh": -0.26, "parting_C10–H11_Å": 1.16, "bonded": "O to 2 Ru; C to 2 Ru (×2); H to 1 Ru; C to 1 Ru (×2)"}, "top": {"eV_against_the_top_on_the_structures_mesh": 0.0, "parting_C10–H11_Å": 1.53, "bonded": "O to 2 Ru; C to 2 Ru; H to 1 Ru; C to 1 Ru (×3)"}, "after": {"eV_against_the_top_on_the_structures_mesh": -0.61, "parting_C10–H11_Å": 2.6, "bonded": "O to 2 Ru; C to 2 Ru; H to 2 Ru; C to 1 Ru (×3)"}}, "at_the_top": {"bonds_to_the_slab_Å": {"O9–Ru(s)": [2.07, 2.12], "C10–Ru(s)": [2.12, 2.15], "H11–Ru(s)": [1.72], "C12–Ru(s)": [2.26], "C14–Ru(s)": [2.36], "C16–Ru(s)": [2.15]}, "own_bonds_Å": {"C1–C5": 1.52, "C5–C8": 1.54, "C8–O9": 1.43, "C8–C10": 1.55, "C10–C12": 1.49, "C12–C14": 1.44, "C8–C16": 1.55, "C14–C16": 1.47}, "bader_charge_e": -1.09, "bader_charges_e": {"C1": 0.01, "C5": 0.05, "C8": 0.5, "O9": -0.99, "C10": -0.28, "C12": -0.12, "C14": -0.14, "C16": -0.14}, "work_function_eV": {"clean": 4.87, "with_it": 4.33}, "d_band_centre_of_the_bonded_atoms_when_clean_eV": -1.46, "largest_move_of_a_slab_atom_Å": 0.1, "wavenumbers_cm-1": "957i 78 106 123 168 192 226 267 286 335 355 422 462 492 574 599 606 647 697 720 765 790 820 901 920 941 958 983 1009 1039 1056 1076 1099 1201 1252 1266 1290 1301 1351 1409 1423 1436 1662 2878 2929 2933 2970 2982 2991 3028 3061", "structure_Å": "C1 0.00 0.00 2.96; H2 0.64 -0.80 2.54; H3 0.28 0.95 2.46; H4 0.26 0.11 4.02; C5 -1.48 -0.30 2.79; H6 -2.08 0.51 3.24; H7 -1.75 -1.23 3.33; C8 -1.96 -0.47 1.33; O9 -1.63 0.74 0.64; C10 -1.43 -1.76 0.66; H11 -0.19 -2.51 1.14; C12 -2.40 -2.83 1.02; H13 -2.07 -3.81 1.40; C14 -3.63 -2.20 1.40; H15 -4.35 -2.68 2.07; C16 -3.48 -0.74 1.29; H17 -4.09 -0.13 1.98; Ru(s) -2.09 0.91 -1.42; Ru(s) 0.23 1.15 -0.15; Ru(s) -1.77 -1.80 -1.46; Ru(s) 0.53 -1.60 -0.13; Ru(s) -3.81 -3.34 -0.67; Ru(s) -4.16 -0.66 -0.75"}}, "run_times": ["a search for a fragment's poses with the learned potential PET-MAD (97 atoms): 926 s on 16 vCPUs (AMD EPYC).", "a search for a step's saddles with the learned potential PET-MAD (97 atoms): 1,133 s on 16 vCPUs (AMD EPYC).", "rev-vdW-DF2 search for a saddle and its ends in our DFT code, with the learned potential PET-MAD choosing the steps (97 atoms): 1,690 s on 16 vCPUs (Intel Xeon).", "rev-vdW-DF2 relaxation of a slab in our DFT code (80 atoms): 45 s on 16 vCPUs (AMD EPYC).", "rev-vdW-DF2 single point on a slab in our DFT code, with a search for lower electronic states, 3 runs (80 to 97 atoms): 31 to 566 s each on 16 vCPUs (AMD EPYC).", "r²SCAN+rVV10 single point on a slab in our DFT code, with a search for lower electronic states, 2 runs (80 to 97 atoms): 170 to 875 s each on 16 vCPUs (AMD EPYC, Intel Xeon).", "optB88-vdW single point on a slab in our DFT code, with a search for lower electronic states, 2 runs (80 to 97 atoms): 45 to 94 s each on 16 vCPUs (AMD EPYC).", "RPBE single point on a slab in our DFT code, with a search for lower electronic states, 2 runs (80 to 97 atoms): 39 to 60 s each on 16 vCPUs (AMD EPYC).", "searches for saddles and their ends with a learned potential, and not DFT (97 atoms): 21 s on one shared H100.", "rev-vdW-DF2 force constants of an adsorbate by finite differences in our DFT code, 3 runs (97 atoms): 754 to 1,237 s each on 16 vCPUs (AMD EPYC, Intel Xeon)."]}